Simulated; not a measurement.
{"formula": "ScAlN2", "space_group": "Pmc2_1", "property": "Raman spectrum", "method": {"name": "harmonic modes at Γ, from force constants, Born charges and Raman tensors by perturbation theory in r²SCAN, with Placzek's formula for a powder's areas at 532 nm and 300 K, off resonance", "program": "The DFT code, with our own scripts for the modes, their symmetries and their areas", "known_error": "In our tests on 40 insulators, half of 110 measured Raman lines were met within 1.4%, and nine in ten within 7%; the line of largest area was the one that is measured strongest in 8 of 10 crystals (whose spectra we took from memory), and no efficiency was set against a measured one."}, "notes": ["Strongest means of largest area. Widths aren't calculated, and a narrow line may stand taller.", "Only a few kinds of bond are examined in naming a mode's motion, so it may also stretch others.", "The remaining notes are on the crystal's structure and ground state.", "The gap in r²SCAN is typically 20 to 30% too narrow, by our tests."], "structure": {"cell": {"a": 3.323, "b": 5.904, "c": 4.952}, "sites": [["Sc", "2a", 0, 0.1755, 0], ["Al", "2b", 0.5, 0.3403, 0.4814], ["N", "2a", 0, 0.1831, 0.5643], ["N", "2b", 0.5, 0.3594, 0.1015]], "relaxed_in": "r²SCAN", "starting_structure": "an ordered model of a disordered alloy, made by putting other elements into a structure from the Materials Project or the Crystallography Open Database and relaxing it with the learned potential PET-OMat"}, "values": {"lines_allowed_by_symmetry": 21, "strongest_line_cm-1": 581, "strongest_line_percent_of_area": 26, "strongest_line_efficiency_1e-9_per_cm_per_sr": 120, "total_efficiency_1e-9_per_cm_per_sr": 460, "lines": [{"frequency_cm-1": 153, "symmetry": "A2", "area_percent_of_strongest": "<1", "kinetic_energy_and_motion": "Sc 61%, N 25%"}, {"frequency_cm-1": 232, "symmetry": "A1", "area_percent_of_strongest": 2, "kinetic_energy_and_motion": "Sc 56%, Al 23%, N 21%"}, {"frequency_cm-1": 247, "symmetry": "A2", "area_percent_of_strongest": 2, "kinetic_energy_and_motion": "Al 57%, N 24%, Sc 18%"}, {"frequency_cm-1": 250, "symmetry": "B2", "area_percent_of_strongest": 1, "kinetic_energy_and_motion": "Sc 77%, Al 16%"}, {"frequency_cm-1": 307, "symmetry": "A1", "area_percent_of_strongest": 7, "kinetic_energy_and_motion": "Sc 53%, Al 25%, N 21%"}, {"frequency_cm-1": 311, "symmetry": "B1", "area_percent_of_strongest": 1, "kinetic_energy_and_motion": "Al 47%, Sc 38%, N 15%"}, {"frequency_cm-1": 373, "symmetry": "B2", "area_percent_of_strongest": 6, "kinetic_energy_and_motion": "N 42%, Al 35%, Sc 23%"}, {"frequency_cm-1": 439, "symmetry": "B2", "area_percent_of_strongest": 1, "kinetic_energy_and_motion": "Sc 42%, Al 35%, N 23%"}, {"frequency_cm-1": 441, "symmetry": "A1", "area_percent_of_strongest": 14, "kinetic_energy_and_motion": "Al 44%, Sc 38%, N 18%"}, {"frequency_cm-1": 465, "symmetry": "A1", "area_percent_of_strongest": 25, "kinetic_energy_and_motion": "N 73%, Al 26%"}, {"frequency_cm-1": 517, "symmetry": "B2", "area_percent_of_strongest": 6, "kinetic_energy_and_motion": "Al 50%, N 46%"}, {"frequency_cm-1": 533, "symmetry": "A2", "area_percent_of_strongest": 45, "kinetic_energy_and_motion": "N 70%, Al 27%; stretches Al–N"}, {"frequency_cm-1": 553, "symmetry": "A1", "area_percent_of_strongest": 32, "kinetic_energy_and_motion": "N 69%, Al 30%; stretches Al–N"}, {"frequency_cm-1": 553, "symmetry": "B1", "area_percent_of_strongest": 18, "kinetic_energy_and_motion": "N 76%, Al 24%; stretches Al–N"}, {"frequency_cm-1": 576, "symmetry": "B2", "area_percent_of_strongest": 15, "kinetic_energy_and_motion": "N 79%; stretches Al–N"}, {"frequency_cm-1": 581, "symmetry": "A2", "area_percent_of_strongest": 100, "kinetic_energy_and_motion": "N 81%, Sc 17%"}, {"frequency_cm-1": 596, "symmetry": "B1", "area_percent_of_strongest": 15, "kinetic_energy_and_motion": "N 81%, Sc 17%"}, {"frequency_cm-1": 637, "symmetry": "A1", "area_percent_of_strongest": 30, "kinetic_energy_and_motion": "N 80%, Al 19%; stretches Al–N"}, {"frequency_cm-1": 669, "symmetry": "B2", "area_percent_of_strongest": 11, "kinetic_energy_and_motion": "N 93%; stretches Al–N"}, {"frequency_cm-1": 731, "symmetry": "A1", "area_percent_of_strongest": 46, "kinetic_energy_and_motion": "N 91%; stretches Al–N"}, {"frequency_cm-1": 737, "symmetry": "B2", "area_percent_of_strongest": 5, "kinetic_energy_and_motion": "N 83%, Al 17%; stretches Al–N"}], "optical_modes_by_where_symmetry_allows_them": {"Raman": "4A2", "Raman and infrared": "7A1 + 3B1 + 7B2"}, "mean_electronic_permittivity": 5.37}, "ground_state": {"method": "r²SCAN", "program": "dft", "energy_above_hull_meV_per_atom": 197, "magnetic_order": "none"}, "notes_on_the_results": {"notes": ["In the vibration at 581 cm⁻¹, with the largest move of an atom taken as 0.1 Å, the first-order changes of length include −0.04 to +0.04 Å for Al–N (1.87 to 1.95 Å long, and changing most at 1.95) and −0.10 to +0.10 Å for Sc–N (2.05 to 2.16 Å long, and changing most at 2.05).", "Polar modes are given at their transverse frequencies, with only the Raman area that is scattered within about 15 cm⁻¹ of those. Their longitudinal and oblique waves scatter at other frequencies, up to 862 cm⁻¹, and are left out of the lines, the total and the shares.", "A separate calculation of its harmonic spectrum, by frozen waves, found no imaginary mode at its own wavevectors.", "The remaining notes are on the crystal's structure and ground state.", "Another structure of this formula, one from the Materials Project in space group Pna2_1, lies 20 meV per atom below the crystal."]}, "run_times": {"this_property": ["r²SCAN DFPT Γ-point phonons, permittivity and Born charges with their ground state (8 atoms, 90 k-points, further k-points of its own for the field's response): 10 s on 16 vCPUs (AMD EPYC).", "r²SCAN DFPT Raman tensors and χ⁽²⁾ with their ground state (8 atoms, 60 k-points, 140-point k-mesh for the density and further k-points of its own for the field's response): 30 s on 16 vCPUs (AMD EPYC).", "Together these used 11 vCPU-minutes."]}}